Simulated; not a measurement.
{"formula": "BaCu2Ge2", "space_group": "P4/nmm", "property": "relaxed structure and formation energy", "method": {"name": "r²SCAN", "program": "dft", "known_error": "On alloys and other crystals with few anions or none in our tests, it missed measured formation enthalpies by 0.05 eV per atom and volumes by 1.5% on average. Its competing phases and elements may have used any of our builds. Put on one zero, their energies agreed within 0.13 meV per atom in nine of ten, but about one magnetic run in fifty ended in another state."}, "notes": ["A learned potential took the relaxation's first steps, and DFT finished it. No distortion of lower symmetry was looked for, except any that an order of spins or orbitals brings, so the crystal may be unstable against one.", "The hull is built from a list of measured and predicted phases of these elements, in the same method. Most of those were relaxed by a learned potential and then loosely by DFT, which in a few left the potential's cell as it was.", "In our tests the cohesive energies of 22 transition metals missed by 0.4 eV per atom on average, and a compound carries its elements' errors in proportion.", "The states at the Fermi level are averaged over about 0.1 eV.", "A label such as Cu1 counts that element's sites, in the structure's order.", "The formation energy is relative to bcc Ba, fcc Cu and diamond Ge."], "values": {"formation_energy_eV_per_atom": -0.301, "energy_above_hull_meV_per_atom": 78, "cohesive_energy_eV_per_atom": 3.82, "band_gap_eV": 0.0, "states_at_fermi_level_per_eV_per_atom": 0.49, "unenhanced_sommerfeld_coefficient_mJ_per_K2_per_mol_of_atoms": 1.15, "density_g_per_cm3": 6.79, "volume_Å3_per_atom": 20.03, "magnetic_order": "none", "dimensions_of_bonding": 3, "is_polar": false, "nearest_neighbours_Å": {"Cu–Ge": 2.51, "Ba–Ge": 3.38}, "neighbours": {"Ba": "8 Ge (4 at 3.38 and 4 at 3.43 Å) and 8 Cu (4 at 3.38 and 4 at 3.39 Å) [1 more Ge at 3.81 Å]", "Cu1": "4 Ge at 2.51 Å, 4 Cu at 3.09 Å and 4 Ba at 3.39 Å", "Cu2": "5 Ge (4 at 2.53 and 1 at 2.74 Å) and 4 Ba at 3.38 Å", "Ge1": "4 Cu at 2.53 Å, 4 Ge at 3.09 Å and 4 Ba at 3.43 Å", "Ge2": "5 Cu (4 at 2.51 and 1 at 2.74 Å) and 4 Ba at 3.38 Å [1 more Ba at 3.81 Å]"}, "lowest_mixture_of_other_formulas": [{"formula": "BaGe2", "space_group": "Pnma", "share_of_atoms": 0.6, "formation_energy_eV_per_atom": -0.631, "structure_is_from": "the Materials Project"}, {"formula": "Cu", "share_of_atoms": 0.4}], "energy_above_that_mixture_meV_per_atom": 78}, "structure": {"origin_choice": 2, "cell": {"a": 4.372, "c": 10.475}, "sites": [["Ba", "2c", 0.25, 0.25, 0.2472], ["Cu", "2a", 0.75, 0.25, 0], ["Cu", "2c", 0.25, 0.25, 0.6214], ["Ge", "2b", 0.75, 0.25, 0.5], ["Ge", "2c", 0.25, 0.25, 0.8831]], "relaxed_in": "r²SCAN", "before_relaxation": {"source": "a calculated one from the Open Quantum Materials Database", "space_group": "P4/nmm", "origin_choice": 2, "cell": {"a": 4.409, "c": 10.542}, "sites": [["Ba", "2c", 0.25, 0.25, 0.2465], ["Cu", "2a", 0.75, 0.25, 0], ["Cu", "2c", 0.25, 0.25, 0.6232], ["Ge", "2b", 0.75, 0.25, 0.5], ["Ge", "2c", 0.25, 0.25, 0.8817]]}}, "notes_on_the_results": {"notes": ["Another structure of this formula, one built by analogy with a form of SrCu₂Ge₂, in space group I4/mmm, lies 40 meV per atom below the crystal. That structure has a formation energy of −0.341 eV per atom and 20.2 Å³ per atom, and is listed with 5 atoms in its primitive cell. On its own mesh of k-points, that structure's gap is zero in r²SCAN.", "No lower state came from starting with parallel spins."]}, "run_times": {"relaxation_and_ground_state": ["The learned potential PET-MAD, first guess at the structure, which DFT may not use (10 atoms): 12 s on 4 vCPUs (Intel Xeon).", "r²SCAN single point, 5 runs (10 atoms): from 11 s (192 k-points, spin-polarised, light settings) to 21 s (432 k-points) on 4 vCPUs (Intel Xeon), summing to 81 s.", "r²SCAN relaxation, 2 runs (10 atoms): 6 s (432 k-points, 4 steps) and 9 s (196 k-points, 5 steps) on 16 vCPUs.", "r²SCAN single point with band energies (10 atoms, 256 k-points, bands at 115 k-points): 9 s on 16 vCPUs (Intel Xeon).", "Together these used 13 vCPU-minutes."]}}